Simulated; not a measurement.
{"step": "ScCp2Cl* + Al* → ScCp2* + AlCl*", "covered_by": "Al*, 31 in the cell, or 15.3 a nm²", "abbreviations": {"Cp": "cyclopentadienyl, C5H5"}, "face": "Al₃Sc(111)", "about": "Part of a network of reactions for the thermal atomic layer deposition of Al3Sc on itself. The slab was cut from the crystal at rev-vdW-DF2's lattice (a = 4.094 Å), and is 7.3 Å thick, with its lowest 50% of atoms held and Al and Sc outermost. In rev-vdW-DF2 it had the lowest surface energy of 9 endings of 5 low-index faces that aren't polar, each in its smallest cell, at chemical potentials midway between those of the film's equilibria with its two neighbouring solids. In rev-vdW-DF2's tests of this slab with Cl, CO and an adatom, a finer k-mesh than the energies' moved an energy of adsorption by up to 0.03 eV (2.3%), a wider cell (where the site was the same) by 0.04 eV (2.8%), and more held layers by 0.11 eV (7.6%), where the percentages are of those energies' mean size.", "method": "Plane-wave PAW DFT in our DFT code. rev-vdW-DF2 made the structures and vibrations, from starts that learned potentials proposed, and r²SCAN+rVV10, optB88-vdW and RPBE are single points on those structures. optB88-vdW is close kin to rev-vdW-DF2, so their agreement shows little. RPBE has no dispersion, so it binds large fragments too weakly, to the slab and to each other. A star marks what is adsorbed. Energies are electronic, with no zero-point energy unless they say so. PET-MAD ran with D3 dispersion. The slab is Al84Sc28, with its lowest 56 atoms held, in a cell of 2.03 nm² by 30 Å, with a dipole correction. Its k-mesh is 2×2 shifted for structures and 2×2 shifted for energies, which are extrapolated from a Gaussian smearing of 0.2 eV. Each energy had a search for lower electronic states. rev-vdW-DF2's also tested for a magnet, and the other methods have spin only where it found one. In a bond or a structure the slab's atoms are marked (s) and the layer's (l), and z is from the slab's highest atom under the layer alone. Atoms count as bonded within 1.22 times the sum of their covalent radii plus 0.1 Å, and hollows of different stacking aren't told apart. Wavenumbers are with the slab held still, so by the reduced mass the stretch of a bond to one of its atoms is too low, by up to about half where that atom is much the lighter. The layer is held still too, so the stretch of a heavy atom's bond to one of its light atoms can be several times too low. The layer serves as the surface. Its atoms stay near their places in the lowest arrangement found in which all touch the slab, and none of the slab's moves by over about 1.8 Å. Each energy is taken against that layer alone. Whatever the equation names is added to the whole layer. Whether such a layer would form, or last at a process's temperature, isn't tested here. Each reactant and product is at its lowest found, in a cell of its own with the whole layer.", "the_layer_alone_in_rev-vdW-DF2": {"copies_by_their_bonds": {"Al to 2 Al and 1 Sc": 12, "Al to 2 Al": 6, "Al to 1 Al": 6, "Al to 1 Al and 1 Sc": 6, "Al to 1 Sc": 1}, "contacts_of_bonding_length_between_copies": {"Al–Al": 93}}, "search": "The learned potential PET-MAD began 36 scans and 80 guesses with the bonds half made, and refined the lowest. DFT tried 2 of its lowest paths, and a lower one may exist. Moves between sites are taken to be faster than the step.", "known_errors": ["Against 15 barriers of small molecules on Ru, Rh, Ir and NiAl, derived from measurements (three are those of functionals that match molecular beams, one of them RPBE), the mean absolute error was 0.41 eV (46% of the mean size) in rev-vdW-DF2, 0.50 (55%) in r²SCAN+rVV10, 0.35 (39%) in optB88-vdW and 0.16 (18%) in RPBE. On average rev-vdW-DF2 put the 7 from the gas 0.56 eV (77%) too low, the 5 splittings on the surface 0.29 eV (31%) too low and the 3 recombinations 0.28 eV (22%) too high. In rev-vdW-DF2, 29 differences between them of over 0.2 eV (0.87 on average) were 58% off, and 86% had the right sign. So rev-vdW-DF2 missed our pass mark (0.2 eV and 25%, with differences under 50% off and 85% right in sign). RPBE met it. Trends between faces are barely tested. No measured case had a halogen, a precursor or a large ligand, or was on Mo or a silicide.", "In all 26 whole reactions that were checked against tabulated enthalpies (of metal halides, carbonyls and RuO₄), all four methods put the way from the gaseous precursor to the film too far uphill, by a mean 1.6 to 1.9 eV a molecule (47% to 57% of the mean size). Their spread doesn't show this error, and how it's shared among the steps is unknown.", "That check is of clean faces. Among spectators only two values were checked, water's binding among O on Ru and CO's barrier to burning among O on Rh (with 0.44 of a layer, against the measured 0.5), and the mean absolute error was 0.18 eV (20% of the mean size) in rev-vdW-DF2, 0.33 (37%) in r²SCAN+rVV10, 0.18 (21%) in optB88-vdW and 0.27 (30%) in RPBE. These are too few for a pass.", "A lower arrangement may exist. A fragment that is no step's reactant has seldom had such a start.", "Of 161 random states and tops on covered faces, a search twice as long from another seed found one lower by over 0.1 eV for 29 (18%), by 1.12 eV at most, and only a higher one for 25. It found one for 1 of the 2 that had none.", "In 14 random cases with no spin in the narrower cells, VASP's r²SCAN+rVV10 gave the saddles' heights over their two ends within 0.008 eV of this program's on average (1.0% of their mean size), and 0.04 eV at worst."], "outcome": "On the lowest proposed path DFT couldn't converge this step's saddle, so the barrier is only an estimate, which may be too high or too low. The top is no stationary point: DFT relaxed it with its reacting coordinates held where PET-MAD's path was highest, and with springs on any other bond within the adsorbate that was about to part. ", "in_rev-vdW-DF2": {"apart": {}, "along_the_path": {"before": {"eV_against_the_top_on_the_structures_mesh": -0.72, "parting_Sc1–Cl22_Å": 2.65, "forming_Cl22–Al23_Å": 4.47, "bonded": "Sc to 1 Al; Cl to 1 Al; Al to 4 Al"}, "top": {"eV_against_the_top_on_the_structures_mesh": 0.0, "parting_Sc1–Cl22_Å": 2.64, "forming_Cl22–Al23_Å": 2.54, "bonded": "Sc to 1 Al; Al to 4 Al"}, "after": {"eV_against_the_top_on_the_structures_mesh": 0.06, "parting_Sc1–Cl22_Å": 4.36, "forming_Cl22–Al23_Å": 2.18, "bonded": "Sc to 3 Al; C to 1 Al; Al to 4 Al"}}, "at_the_top": {"bonds_to_the_slab_Å": {"Sc1–Al(l)": [3.06], "Al23–Al(l)": [2.59, 2.65, 2.67, 2.79]}, "own_bonds_Å": {"Sc1–C2": 2.5, "Sc1–C4": 2.52, "C2–C4": 1.42, "Sc1–C6": 2.51, "C4–C6": 1.42, "Sc1–C8": 2.47, "C6–C8": 1.42, "Sc1–C10": 2.46, "C2–C10": 1.42, "C8–C10": 1.42, "Sc1–C12": 2.47, "Sc1–C14": 2.49, "C12–C14": 1.42, "Sc1–C16": 2.54, "C14–C16": 1.42, "Sc1–C18": 2.54, "C16–C18": 1.41, "Sc1–C20": 2.48, "C12–C20": 1.42, "C18–C20": 1.42, "Sc1–Cl22": 2.64, "Cl22–Al23": 2.54}, "bader_charge_e": -0.01, "bader_charges_e": {"Sc1": 1.61, "C2": -0.13, "C4": -0.16, "C6": -0.16, "C8": -0.15, "C10": -0.15, "C12": -0.13, "C14": -0.16, "C16": -0.16, "C18": -0.15, "C20": -0.15, "Cl22": -0.81, "Al23": 0.32}, "work_function_eV": {"the_layer_alone": 4.22, "with_it": 3.94}, "wavenumbers_cm-1": "59i 30 35 46 58 68 79 91 130 144 152 179 189 218 225 236 244 250 301 336 364 598 600 602 604 764 768 775 776 779 789 829 829 830 832 869 874 876 879 1002 1004 1007 1011 1046 1048 1054 1056 1123 1125 1245 1247 1355 1356 1360 1362 1423 1426 1428 1429 3102 3103 3116 3121 3131 3132 3135 3139 3150 3155", "structure_Å": "Sc1 0.00 0.00 6.25; C2 -1.97 1.31 7.07; H3 -2.93 0.81 7.19; C4 -1.52 1.97 5.91; H5 -2.07 2.09 4.97; C6 -0.23 2.50 6.18; H7 0.37 3.12 5.51; C8 0.13 2.13 7.50; H9 1.06 2.37 8.00; C10 -0.95 1.39 8.05; H11 -1.00 0.98 9.06; C12 1.35 -0.69 8.20; H13 1.28 -0.09 9.11; C14 2.27 -0.49 7.14; H15 3.03 0.28 7.09; C16 2.05 -1.51 6.18; H17 2.62 -1.67 5.27; C18 0.97 -2.31 6.62; H19 0.58 -3.20 6.13; C20 0.52 -1.80 7.87; H21 -0.30 -2.19 8.47; Cl22 -1.96 -1.66 5.66; Al23 -3.86 -1.06 4.07; Al(l) 1.61 0.98 3.84; Al(l) -2.38 -2.00 2.06; Al(l) -3.15 0.60 2.21; Al(l) -5.89 -0.38 2.29; Al(l) -4.87 -2.94 2.51"}}, "notes": ["The equation's Al* is a further atom on the whole layer, which is often bound more weakly than the layer's own, and its coverage isn't the layer's. Handing the same piece to the layer's own atoms is another step, the plain splitting.", "Either they attract, or a lower state of one was missed, so no energy or rate is taken from theirs."], "doubts": ["Some of these results are doubtful; see the notes after them."], "notes_on_the_results": {"doubts": ["The top moves distant atoms of the slab or the layer by up to 0.84 Å, so its energy may include a change of the face itself."]}, "run_times": ["a search for a fragment's layers with the learned potential PET-MAD (147 atoms): 6,110 s on 16 vCPUs (AMD EPYC).", "anneals by molecular dynamics, and relaxations with a learned potential, and not DFT, 2 runs (143 to 144 atoms): 109 to 143 s each on one shared H100.", "relaxations with a learned potential, and not DFT, 2 runs (143 to 144 atoms): 2 s each on one shared H100.", "rev-vdW-DF2 relaxation of a slab in our DFT code, 8 runs (143 to 144 atoms): 79 to 552 s each on 16 vCPUs (AMD EPYC, Intel Xeon).", "rev-vdW-DF2 single point on a slab in our DFT code, with a search for lower electronic states, 4 runs (143 to 166 atoms): 38 to 953 s each on 16 vCPUs (AMD EPYC, Intel Xeon).", "a search for a fragment's poses with the learned potential PET-MAD (165 atoms): 4,156 s on 16 vCPUs (Intel Xeon).", "a search for a step's saddles with the learned potential PET-MAD (166 atoms): 6,316 s on 16 vCPUs (Intel Xeon).", "rev-vdW-DF2 search for a saddle and its ends in our DFT code, with the learned potential PET-MAD choosing the steps (166 atoms): 6,187 s on 16 vCPUs (AMD EPYC).", "r²SCAN+rVV10 single point on a slab in our DFT code, with a search for lower electronic states, 2 runs (143 to 166 atoms): 131 to 158 s each on 16 vCPUs (AMD EPYC).", "optB88-vdW single point on a slab in our DFT code, with a search for lower electronic states, 2 runs (143 to 166 atoms): 79 to 146 s each on 16 vCPUs (AMD EPYC, Intel Xeon).", "RPBE single point on a slab in our DFT code, with a search for lower electronic states, 2 runs (143 to 166 atoms): 98 to 101 s each on 16 vCPUs (Intel Xeon).", "rev-vdW-DF2 force constants of an adsorbate by finite differences in our DFT code, 4 runs (166 atoms): 1,180 to 2,628 s each on 16 vCPUs (AMD EPYC, Intel Xeon)."]}